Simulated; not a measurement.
{"formula": "OsO4", "space_group": "C2/c", "property": "relaxed structure and ground state", "method": {"name": "optB88-vdW", "program": "VASP 6.6.1", "in_general": "The crystal is relaxed with density functional theory in VASP, a plane-wave PAW code, using optB88-vdW, a nonlocal van der Waals functional, with spin. DFT starts from a learned potential's guess (PET-MAD or PET-OMat) where that lies near the starting structure, and from the starting structure too where the guess goes far. A few collinear magnetic orders are tried wherever a moment survives, and the relaxation keeps the starting symmetry unless such an order lowers it. All this is at 0 K, for perfectly ordered crystals, without zero-point energy, spin–orbit coupling or a Hubbard U. VASP gives the energies, forces and stresses, and our own optimiser moves the atoms and the cell, with the stress corrected for the finite cutoff.", "caveats": ["An early structure has it in C2. This is the later one, in C2/c."]}, "values": {"volume_Å3_per_atom": 15.76, "density_g_per_cm3": 5.36, "formation_energy_eV_per_atom": -1.137, "band_gap_eV": 3.22, "least_direct_gap_eV": 3.29, "magnetic_order": "none"}, "structure": {"cell": {"a": 9.332, "b": 4.439, "c": 8.508, "beta": 116.58}, "sites": [["Os", "4e", 0, 0.2437, 0.25], ["O", "8f", 0.1179, 0.0195, 0.425], ["O", "8f", 0.1193, 0.4678, 0.1927]], "relaxed_in": "optB88-vdW", "starting_structure": "a calculated one from the Materials Project", "before_relaxation": {"space_group": "C2/c", "cell": {"a": 9.322, "b": 4.436, "c": 8.466, "beta": 116.43}, "sites": [["Os", "4e", 0, 0.2467, 0.25], ["O", "8f", 0.1172, 0.0232, 0.4252], ["O", "8f", 0.1192, 0.47, 0.1927]]}}, "notes_on_the_results": {"notes": ["Relaxed OsO₄: space group C2/c, 10 atoms in the primitive cell, 15.76 Å³ per atom, 5.36 g/cm³", "Neighbours: Os has 4 O at 1.72 Å [OsO₄ tetrahedron]. O1 has 1 Os at 1.72 Å. O2 has 1 Os at 1.72 Å.", "The strongest bonds, judged by their lengths, form separate OsO₄ groups, and the shortest contact between those is O–O at 3.00 Å.", "Formation energy: −1.137 eV per atom, from hcp Os (space group P6_3/mmc) and O₂ molecules.", "Magnetism: no moments survive from a start with parallel spins.", "Band gap (optB88-vdW): 3.22 eV, indirect, from the zone-boundary point k = (0.5, 0.5, −0.5) to the zone-boundary point k = (1, 0, 0). The least direct gap is 3.29 eV, at the zone-boundary point k = (1, 0, 0). Here k is in the reciprocal axes of the conventional cell."]}, "run_times": {"this_calculation": ["VASP, optB88-vdW single point (10 atoms, 30 k-points, spin-polarised, light settings): 44 s on 16 vCPUs (Intel Xeon).", "The learned potential PET-OMat, finite-difference Hessian to precondition DFT's relaxation, 2 runs (10 atoms): 7 to 8 s each on 4 vCPUs (AMD EPYC).", "VASP, optB88-vdW relaxation, 2 runs (10 atoms): 2.6 min (128 k-points, 3 steps) and 2.7 min (30 k-points, 7 steps) on 16 vCPUs.", "VASP, optB88-vdW single point with band energies (10 atoms, 64 k-points, bands at 261 k-points): 2.2 min on 16 vCPUs (Intel Xeon).", "Together these used 2.2 vCPU-hours."]}}